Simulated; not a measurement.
{"formula": "Hg2CdTe3", "space_group": "Cc", "property": "Seebeck coefficient against doping and temperature", "of": {"carriers": "holes"}, "method": {"name": "Boltzmann equation at a constant relaxation time, on r²SCAN's bands with spin–orbit coupling and without rVV10", "program": "The DFT code and BoltzTraP2 26.3.1", "known_error": "In our tests on six undoped semimetals at 300 K, it had the wrong sign in four, and missed the measured coefficients by 9 to 177 μV/K. In later tests with the DFT code on ScAs and WSi₂, whose bands overlap by over 1 eV, it had the right signs, and missed their small coefficients by up to 7 μV/K. In our tests on 18 doped crystals with gaps under 1 eV in r²SCAN, it missed 76 measured coefficients by 24 μV/K in the median, and nine in ten by under 100."}, "notes": ["BoltzTraP2 interpolated the bands from 281 k-points that symmetry leaves distinct, and misses further points near the edges by about 1 meV.", "The undoped values hang on the gap, and the coefficient above all on the assumption that electrons and holes have the same relaxation time.", "Each mass is that of one parabolic band with as many holes and the same conductivity or Seebeck coefficient. Those are of the holes alone, and count the undoped crystal's own among them.", "The values without an axis are for grains of all orientations side by side. In so low a symmetry the axes are the conductivity's principal ones, which are found anew at each doping and temperature.", "While one sign of carrier conducts, the coefficient depends on how the relaxation time changes with energy, and not on its length. The second set of values has scattering in proportion to the density of states, which in doped crystals missed measurements by more, nearly always falling short, and sometimes had the wrong sign.", "Doping only moves the Fermi level in the static crystal's bands, which is crude at 10²¹ per cm³. Phonon drag and polarons are left out, and whether the crystal can be so doped or so heated isn't calculated."], "caution": "Some of these results are doubtful; see the notes after them.", "structure": {"cell": {"a": 7.987, "b": 13.836, "c": 7.992, "beta": 109.48}, "sites": [["Hg", "4a", 0, 0.0832, 0], ["Hg", "4a", 0.0005, 0.25, 0.5005], ["Cd", "4a", -0.0003, 0.4166, 0.9997], ["Te", "4a", 0.3745, 0.4165, 0.1249], ["Te", "4a", 0.3755, 0.0829, 0.1256], ["Te", "4a", 0.3757, 0.2498, 0.6253]], "relaxed_in": "r²SCAN+rVV10", "starting_structure": "a calculated one from the Alexandria database"}, "values": {"net_doping_per_cm3": [1e+18, 1e+19, 1e+20, 1e+21], "seebeck_coefficient_microvolt_per_K": {"300 K": [-24, 182, 91, 28], "600 K": [-50, 88, 155, 53], "900 K": [-51, 19, 187, 76]}, "seebeck_coefficient_with_scattering_by_density_of_states_microvolt_per_K": {"300 K": [-66, -145, 26, 8], "600 K": [-46, -83, -94, 14], "900 K": [-40, -58, -118, 16]}, "seebeck_coefficient_by_axis_microvolt_per_K": {"best conducting": {"300 K": [-24, 181, 90, 28], "600 K": [-50, 87, 155, 58], "900 K": [-51, 19, 187, 83]}, "second": {"300 K": [-25, 182, 91, 28], "600 K": [-50, 88, 155, 51], "900 K": [-50, 20, 188, 74]}, "third": {"300 K": [-25, 184, 91, 28], "600 K": [-51, 88, 155, 50], "900 K": [-51, 19, 186, 71]}}, "conductivity_over_relaxation_time_1e18_per_ohm_m_s": {"300 K": [0.39, 0.62, 5.0, 41], "600 K": [1.2, 1.1, 4.9, 40], "900 K": [2.2, 1.9, 4.9, 39]}, "conductivity_over_relaxation_time_by_axis_1e18_per_ohm_m_s": {"best conducting": {"300 K": [0.39, 0.63, 5.0, 42], "600 K": [1.2, 1.1, 4.9, 41], "900 K": [2.2, 2.0, 5.0, 40]}, "second": {"300 K": [0.39, 0.62, 5.0, 42], "600 K": [1.2, 1.1, 4.9, 41], "900 K": [2.2, 1.9, 4.9, 39]}, "third": {"300 K": [0.38, 0.6, 5.0, 41], "600 K": [1.1, 1.1, 4.9, 39], "900 K": [2.2, 1.9, 4.9, 37]}}, "undoped_seebeck_coefficient_microvolt_per_K": {"300 K": -67, "600 K": -63, "900 K": -57}, "undoped_seebeck_coefficient_with_scattering_by_density_of_states_microvolt_per_K": {"300 K": -47, "600 K": -41, "900 K": -38}, "undoped_seebeck_coefficient_by_axis_microvolt_per_K": {"best conducting": {"300 K": -67, "600 K": -63, "900 K": -58}, "second": {"300 K": -67, "600 K": -63, "900 K": -57}, "third": {"300 K": -67, "600 K": -64, "900 K": -58}}, "undoped_conductivity_over_relaxation_time_1e18_per_ohm_m_s": {"300 K": 0.47, "600 K": 1.2, "900 K": 2.2}, "undoped_conductivity_over_relaxation_time_by_axis_1e18_per_ohm_m_s": {"best conducting": {"300 K": 0.47, "600 K": 1.2, "900 K": 2.3}, "second": {"300 K": 0.47, "600 K": 1.2, "900 K": 2.2}, "third": {"300 K": 0.46, "600 K": 1.2, "900 K": 2.2}}, "undoped_carriers_of_each_sign_per_cm3": {"300 K": 7.2e+17, "600 K": 2.8e+18, "900 K": 6.7e+18}, "fermi_level_below_the_valence_band_top_eV": {"300 K": [-0.06, 0.0, 0.11, 0.43], "600 K": [-0.13, -0.06, 0.09, 0.42], "900 K": [-0.18, -0.13, 0.05, 0.41]}, "conductivity_mass_in_electron_masses": {"300 K": [0.53, 0.53, 0.56, 0.68], "600 K": [0.56, 0.56, 0.58, 0.7], "900 K": [0.59, 0.59, 0.61, 0.73]}, "seebeck_mass_in_electron_masses": {"300 K": [0.66, 0.66, 0.69, 0.93], "600 K": [0.7, 0.7, 0.73, 0.9], "900 K": [0.74, 0.74, 0.77, 0.88]}, "highest_power_factor_over_relaxation_time_1e10_W_per_m_K2_s": {"300 K": 4.2, "600 K": 13, "900 K": 25}, "doping_at_that_power_factor_per_cm3": {"300 K": 6e+19, "600 K": 3e+20, "900 K": 5e+20}, "seebeck_coefficient_at_that_power_factor_microvolt_per_K": {"300 K": 117, "600 K": 99, "900 K": 113}, "with_a_coefficient_of_at_least_100_microvolt_per_K": {"highest_power_factor_over_relaxation_time_1e10_W_per_m_K2_s": {"600 K": 13}, "doping_at_that_power_factor_per_cm3": {"600 K": 3e+20}, "seebeck_coefficient_at_that_power_factor_microvolt_per_K": {"600 K": 101}}, "gap_of_these_bands_eV": 0.0}, "ground_state": {"method": "r²SCAN+rVV10", "program": "dft", "energy_above_hull_meV_per_atom": 4, "magnetic_order": "none"}, "notes_on_the_results": {"notes": ["The undoped crystal's own electrons and holes change the coefficient by 10 μV/K or more up to 10¹⁹ per cm³ at 300 K, up to 10¹⁹ at 600 K and up to 10²⁰ at 900 K, and the second set's often at heavier doping and lower temperature too. Those values, of which some even have their sign reversed, hang on the gap, and on giving electrons and holes the same relaxation time. r²SCAN can close a real gap. HSE06 gives these bands a gap of 0.18 eV.", "The bands have next to no gap or overlap, against a gap of 0.09 eV without spin–orbit coupling. A narrow gap or an overlap can change much with the method, and these results with it.", "Within 0.3 eV of their top, the valence bands have maxima at Γ (one valley) and at Γ (one valley, 0.16 eV lower).", "The highest power factor is sought among the dopings of 10¹⁷ to 10²¹ per cm³ that give the coefficient the carriers' own sign, and leave the Fermi level within 0.5 eV of the gap. At 600 K its coefficient is under 100 μV/K in size, so the carriers' own conduction of heat would leave a poor thermoelectric.", "The remaining notes are on the crystal's structure and ground state.", "In r²SCAN+rVV10, a gap as narrow as this crystal's is often half the real one, or less."]}, "run_times": {"this_property": ["r²SCAN single point (12 atoms, 3×3×3 k-mesh): 18 s on 4 vCPUs (AMD EPYC).", "r²SCAN single point (12 atoms, 240 k-points): 31 s on 16 vCPUs (AMD EPYC).", "r²SCAN single point with band energies, 3 runs (12 atoms, 5×5×5 k-mesh): from 20 s (bands at 5 k-points) to 43 s (bands at 193 k-points) on 16 vCPUs (AMD EPYC), summing to 84 s.", "r²SCAN+SOC single point with band energies, 4 runs (12 atoms, 135 k-points): from 77 s (bands at 18 k-points) to 4.2 min (bands at 139 k-points) on 16 vCPUs (AMD EPYC), summing to 10 min.", "BoltzTraP2, band interpolation and Boltzmann transport (12 atoms, 12 bands, 281 irreducible k-points): 10 s on 4 vCPUs (AMD EPYC).", "BoltzTraP2, band interpolation and search for valleys (12 atoms, 12 bands, 281 irreducible k-points): 8 s on 4 vCPUs (AMD EPYC).", "Together these used 3.3 vCPU-hours."]}}